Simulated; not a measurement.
{"formula": "ZnInAlTeSe3", "space_group": "P1", "property": "orbital make-up of the electronic states", "method": {"name": "r²SCAN+rVV10, with Löwdin's projections of the states", "program": "our DFT code", "known_error": "In our tests on 61 crystals, our DFT code and VASP agreed within 0.05 eV on a centre and 1 point on a share nine times in ten, but another choice of orbitals often changes a share by 10 to 60% of itself, and typically moves a centre by 0.1 eV, or by 0.3 for an early metal's d and 0.7 for a metal's p."}, "notes": ["Our DFT code projects the states on free atoms' orbitals, made orthogonal by Löwdin's method, and our own script averages over energy, so counts and shares are approximate.", "A shell's centre is the mean energy of the middle 80% of its filled states, over all its element's atoms, and its marks are the means around their 10% and 90% points. Its count includes its share of the bonds, so a formally empty shell has one too.", "In our tests against measurement (in arXiv:1505.05245 and arXiv:2007.11150), r²SCAN put the d states of Zn and Cd 1.6 to 3.2 eV too high.", "Energies are from the valence-band top, and states are counted down to −17 eV. A shell may have gaps between its marks, so its centre is a mean and needn't be a level. Weight in a distant band can pull a mark far out, and the centre too.", "The shares of the highest filled and the lowest empty state are means over any states that are degenerate with them. Those within 0.3 eV can differ, since a flatter band nearby can outweigh that state.", "The rest of the states lies in shells that aren't named, such as most elements' outer s, or in no orbital, as between the atoms. At the lowest empty state it is so large that the named shells are a poor description. Most metals' empty p shells aren't projected on, so their neighbours' counts and shares take in part of that weight.", "These states are calculated without spin–orbit coupling, which would split In 5p, Se 4p and Te 5p.", "The remaining notes are on the crystal's structure and ground state.", "The gap in r²SCAN+rVV10 is typically 20 to 30% too narrow, by our tests."], "values": {"filled_shells": {"Zn 3d": {"electrons_per_atom": 10.0, "centre_eV": -6.69, "lower_mark_eV": -6.8, "upper_mark_eV": -6.4}, "In 5s": {"electrons_per_atom": 1.1, "centre_eV": -6.05, "lower_mark_eV": -12.2, "upper_mark_eV": -3.4}, "In 5p": {"electrons_per_atom": 1.6, "centre_eV": null, "lower_mark_eV": null, "upper_mark_eV": -1.3}, "Al 3p": {"electrons_per_atom": 1.7, "centre_eV": null, "lower_mark_eV": null, "upper_mark_eV": -1.8}, "Te 5s": {"electrons_per_atom": 1.7, "centre_eV": -10.68, "lower_mark_eV": -11.0, "upper_mark_eV": -6.3}, "Te 5p": {"electrons_per_atom": 4.5, "centre_eV": -2.09, "lower_mark_eV": -4.9, "upper_mark_eV": -0.5}, "Se 4p": {"electrons_per_atom": 4.7, "centre_eV": -2.63, "lower_mark_eV": -5.3, "upper_mark_eV": -0.9}}, "shares_within_0.3_eV_of_the_valence_band_top_percent": {"Te 5p": 48, "Se 4p": 42, "In 5p": 2, "Te 5s": 2, "Al 3p": 2, "Zn 3d": 1, "the rest": 4}, "shares_within_0.3_eV_of_the_conduction_band_bottom_percent": {"In 5s": 26, "Se 4p": 25, "Te 5p": 7, "In 5p": 3, "Al 3p": 2, "Te 5s": 2, "the rest": 33}, "shares_of_the_highest_filled_state_percent": {"Te 5p": 46, "Se 4p": 46, "Al 3p": 2, "Te 5s": 1, "Zn 3d": 1, "the rest": 3}, "shares_of_the_lowest_empty_state_percent": {"In 5s": 26, "Se 4p": 21, "Te 5p": 6, "Te 5s": 3, "In 5p": 2, "Al 3p": 2, "the rest": 40}}, "structure": {"cell": {"a": 5.679, "b": 5.689, "c": 7, "alpha": 112.79, "beta": 113.14, "gamma": 90.7}, "sites": [["Zn", "1a", 0, 0, 0], ["In", "1a", 0.2275, 0.7398, 0.4872], ["Al", "1a", 0.4854, 0.516, 0.0021], ["Te", "1a", 0.6385, 0.1592, 0.73], ["Se", "1a", 0.1011, 0.6071, 0.7556], ["Se", "1a", 0.3877, 0.3604, 0.2429], ["Se", "1a", 0.8361, 0.891, 0.2421]], "relaxed_in": "r²SCAN+rVV10", "starting_structure": "a calculated one from the Open Quantum Materials Database"}, "ground_state": {"method": "r²SCAN+rVV10", "program": "our DFT code", "energy_above_hull_meV_per_atom": 33, "magnetic_order": "none"}, "notes_on_the_results": {"notes": ["Part of In 5p lies far down, among the s bands, which pull its lower mark down to −12.9 eV, and can pull its centre too, which comes out at −5.04 eV, so neither is given as a value.", "Part of Al 3p lies far down, among the s bands, which pull its lower mark down to −12.9 eV, and can pull its centre too, which comes out at −5.70 eV, so neither is given as a value."]}, "run_times": {"this_property": ["Our DFT code, r²SCAN+rVV10 single point with density of states (7 atoms, 5×5×5 k-mesh, 1,210-point k-mesh for the density of states): 63 s on 16 vCPUs (AMD EPYC)."]}}